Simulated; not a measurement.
{"formula": "LaRuSi2", "space_group": "P2_1/m", "property": "surface energy and work function", "of": {"face": "(1 0 -1)", "termination": "La, with Ru at 0.52 Å beneath it as cut"}, "method": {"name": "r²SCAN on a slab", "program": "dft", "known_error": "In our r²SCAN tests, work functions were 0.2 eV too low on average and up to 0.7 (37 faces of 16 crystals), and five elements' mean surface energies within 21% of measurement; compounds' are untested."}, "notes": ["The surface stress is rough: in our test on one face of a metal, it went from 0.8 to 1.9 N/m with the mesh and the thickness.", "The slab is bare and stoichiometric. A learned potential (PET-OMat) chose its cut and starting positions, from which r²SCAN relaxed it. A reconstruction may have been missed, and no other thickness was tried."], "structure": {"cell": {"a": 4.54, "b": 4.121, "c": 8.388, "beta": 102.69}, "sites": [["La", "2e", 0.0927, 0.25, 0.2017], ["Ru", "2e", 0.38, 0.25, 0.6106], ["Si", "2e", 0.4616, 0.25, 0.9077], ["Si", "2e", 0.8293, 0.25, 0.5062]], "relaxed_in": "r²SCAN", "starting_structure": "a calculated one from the Materials Project", "slab": {"atoms": 24, "thickness_A": 12.9, "surface_cell": {"a": 4.12, "b": 8.62, "gamma": 90.0}}}, "values": {"surface_energy_J_per_m2": 1.62, "work_function_eV": 2.67, "tensile_surface_stress_averaged_over_directions_N_per_m": 1.8, "outer_atoms_move_out_from_slab_middle_A": {"La": -0.17}}, "ground_state": {"method": "r²SCAN", "program": "dft", "energy_above_hull_meV_per_atom": 0, "magnetic_order": "none"}, "notes_on_the_results": {"notes": ["The cut breaks 16.9 La–Si (3.16 to 3.27 Å), 11.3 La–Ru (3.29 Å), 5.6 La–La (3.89 Å), 5.6 Ru–Ru (3.13 Å) and 5.6 Ru–Si (2.39 Å) bonds per nm², for the two new faces together."]}, "run_times": {"this_property": ["The learned potential PET-OMat, first guess at the structure, which DFT may not use (8 atoms): 12 s on 4 vCPUs (AMD EPYC).", "The learned potential PET-OMat, screening and relaxations of candidate slabs, 3 runs (at most 112 atoms): from 22 s (1 face) to 2.4 min (15 faces) on 16 vCPUs (Intel Xeon), summing to 3.3 min.", "r²SCAN relaxation in a fixed cell, 3 runs (cell with vacuum): from 17 s (16 atoms, 72 k-points, 4 steps) to 51 s (24 atoms, 45 k-points, 6 steps) on 16 vCPUs (AMD EPYC), summing to 99 s.", "r²SCAN single point, 6 runs: from 16 s (8 atoms, 1,470 k-points) to 39 s (24 atoms, 98 k-points, cell with vacuum) on 16 vCPUs (AMD EPYC), summing to 2.5 min.", "Together these used 2.0 vCPU-hours.", "These runs were for 3 cuts of its faces together."]}}